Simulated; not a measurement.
{"formula": "Rb2Sn2(NH3)", "space_group": "P2_1/c", "property": "relaxed structure and formation energy", "method": {"name": "r²SCAN+rVV10", "program": "dft"}, "notes": ["The values with spin–orbit coupling rest on a further run, with no atom moved. All the others leave it out.", "The hull is built from a list of measured and predicted phases of these elements, in the same method. Most of those were relaxed by a learned potential and then loosely by DFT, which in a few left the potential's cell as it was.", "The formation energy leaves out zero-point energy, which matters with so much hydrogen, and in our tests those of compounds rich in N–H bonds lay 0.06 to 0.19 eV per atom below their measured enthalpies.", "A label such as Rb1 counts that element's sites, in the structure's order.", "The formation energy is relative to bcc Rb, grey Sn, N₂ molecules and H₂ molecules.", "Our list of phases has no other structure of this formula, so none was compared.", "The gap in r²SCAN+rVV10 is typically 20 to 30% too narrow, by our tests."], "values": {"formation_energy_eV_per_atom": -0.386, "energy_above_hull_meV_per_atom": 0, "cohesive_energy_eV_per_atom": 2.94, "band_gap_eV": 1.48, "gap_is_direct": false, "least_direct_gap_eV": 1.5, "density_g_per_cm3": 3.66, "volume_Å3_per_atom": 24.14, "magnetic_order": "none", "formation_energy_with_spin_orbit_eV_per_atom": -0.387, "band_gap_with_spin_orbit_eV": 1.45, "least_direct_gap_with_spin_orbit_eV": 1.47, "dimensions_of_bonding": 3, "is_polar": false, "nearest_neighbours_Å": {"N–H": 1.02, "Sn–Sn": 2.91, "Rb–N": 3.01}, "neighbours": {"Rb1": "2 N at 3.01 and 3.28 Å (106° apart), 5 Sn at 3.79 to 4.09 Å and 1 Rb at 3.81 Å [2 more Rb at 4.01 to 4.12 Å]", "Rb2": "1 N at 3.09 Å and 6 Sn at 3.71 to 4.01 Å", "Rb3": "1 N at 3.27 Å and 5 Sn at 3.72 to 3.99 Å [1 more N at 3.91 Å]", "Rb4": "2 N at 3.06 and 3.38 Å (76° apart) and 4 Sn at 3.79 to 3.95 Å [1 more Sn at 4.16 Å]", "Sn1, Sn3 and Sn4": "3 Sn at 2.91 to 2.95 Å and 2 Rb at 3.71 to 3.79 Å", "Sn2": "3 Sn (1 at 2.94 and 2 at 2.95 Å) and 6 Rb at 3.79 to 3.95 Å", "N1 and N2": "3 H at 1.02 to 1.03 Å and 3 Rb at 3.01 to 3.38 Å", "H1, H2, H4, H5 and H6": "1 N at 1.02 to 1.03 Å", "H3": "1 N at 1.02 Å, facing 1 N at 3.11 Å (N–H···N 115°, beyond van der Waals contact)"}, "lowest_mixture_of_other_formulas": [{"formula": "NH3", "space_group": "P2_13", "share_of_atoms": 0.5, "formation_energy_eV_per_atom": -0.365, "structure_is_from": "the Materials Project"}, {"formula": "RbSn", "space_group": "I4_1/acd", "share_of_atoms": 0.5, "formation_energy_eV_per_atom": -0.387, "structure_is_from": "the Materials Project"}], "energy_above_that_mixture_meV_per_atom": -11}, "structure": {"cell": {"a": 13.245, "b": 9.344, "c": 13.112, "beta": 107.84}, "sites": [["Rb", "4e", 0.0347, 0.1965, 0.491], ["Rb", "4e", 0.0762, 0.5506, 0.3208], ["Rb", "4e", 0.3678, 0.2194, 0.5805], ["Rb", "4e", 0.4135, 0.7104, 0.5634], ["Sn", "4e", 0.1878, 0.5826, 0.8518], ["Sn", "4e", 0.1894, 0.5185, 0.6324], ["Sn", "4e", 0.217, 0.2139, 0.2899], ["Sn", "4e", 0.3855, -0.0004, 0.3149], ["N", "4e", 0.1733, 0.5649, 0.1345], ["N", "4e", 0.4232, 0.5737, 0.3545], ["H", "4e", 0.1945, 0.5659, 0.0655], ["H", "4e", 0.2004, 0.66, 0.1719], ["H", "4e", 0.2144, 0.0164, 0.6814], ["H", "4e", 0.3712, 0.0097, 0.8466], ["H", "4e", 0.3781, 0.6627, 0.3264], ["H", "4e", 0.4632, 0.5533, 0.3003]], "relaxed_in": "r²SCAN+rVV10", "before_relaxation": {"source": "a calculated one from the Materials Project", "space_group": "P2_1/c", "cell": {"a": 13.552, "b": 9.706, "c": 13.435, "beta": 106.97}, "sites": [["Rb", "4e", 0.0361, 0.2022, 0.4881], ["Rb", "4e", 0.0732, 0.5494, 0.3193], ["Rb", "4e", 0.3668, 0.221, 0.5785], ["Rb", "4e", 0.4076, 0.72, 0.5644], ["Sn", "4e", 0.1869, 0.579, 0.8488], ["Sn", "4e", 0.1903, 0.5157, 0.6322], ["Sn", "4e", 0.2163, 0.2129, 0.2876], ["Sn", "4e", 0.3836, 0.003, 0.3098], ["N", "4e", 0.1675, 0.5668, 0.1288], ["N", "4e", 0.42, 0.5804, 0.3626], ["H", "4e", 0.186, 0.572, 0.0594], ["H", "4e", 0.198, 0.6545, 0.1695], ["H", "4e", 0.206, 0.0167, 0.6694], ["H", "4e", 0.3705, 0.0006, 0.8601], ["H", "4e", 0.3751, 0.6633, 0.3292], ["H", "4e", 0.4612, 0.5537, 0.3117]]}}, "notes_on_the_results": {"notes": ["DFT reaches this structure both by itself and after a learned potential has taken the relaxation's first steps. No distortion of lower symmetry was looked for, except any that an order of spins or orbitals brings, so the crystal may be unstable against one.", "The relaxed crystal is itself among the listed phases, one from the Materials Project, and the Materials Project or the COD lists a sample in its space group.", "No moments survive from a start with parallel spins.", "The band gap is indirect, from Γ to the zone-boundary point k = (0.5, 0.5, −0.5). The least direct gap lies at the zone-boundary point k = (0.5, 0.5, −0.5). Here k is in the reciprocal axes of the conventional cell."], "on_the_method": {"known_error": "On compounds with a large volume per atom in our tests, it missed measured formation enthalpies by 0.06 eV per atom and volumes by 1.7% on average. Its competing phases and elements may have used any of our builds. Put on one zero, their energies agreed within 0.13 meV per atom in nine of ten, but about one magnetic run in fifty ended in another state."}}, "run_times": {"relaxation_and_ground_state": ["The learned potential PET-MAD, first guess at the structure, which DFT may not use (64 atoms): 23 s on 4 vCPUs (AMD EPYC).", "r²SCAN+rVV10 single point, 4 runs (64 atoms): from 13 s (9 k-points) to 27 s (8 k-points, spin-polarised) on 16 vCPUs (AMD EPYC), summing to 92 s.", "r²SCAN+rVV10 relaxation, 2 runs (64 atoms): 24 s (6 k-points, 5 steps) and 36 s (8 k-points, 6 steps) on 16 vCPUs (AMD EPYC).", "r²SCAN+rVV10 single point with band energies, 3 runs (64 atoms, 8 k-points): from 18 s (bands at 10 k-points) to 51 s (bands at 34 k-points) on 16 vCPUs (AMD EPYC), summing to 1.9 min.", "r²SCAN+rVV10+SOC single point with band energies (64 atoms, 9 k-points, bands at 12 k-points): 73 s on 16 vCPUs (AMD EPYC).", "Together these used 92 vCPU-minutes."]}}